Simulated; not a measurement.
{"formula": "Cu2AlBSe4", "space_group": "I-4", "property": "point defect", "of": {"defect": "Se vacancy"}, "method": {"name": "HSE06 supercell at one k-point, with the atoms held where r²SCAN left them after a search in PBEsol, and corrected for its size", "program": "VASP 6.6.1, with our DFT code for the band gap and the permittivities, and pydefect 0.10.1 for the correction", "known_error": "Seven anion vacancies' levels were 0.5 eV from measured ones on average."}, "notes": ["VASP then ran HSE06 on six of the defect's structures and on the perfect cell, with the atoms held. Those are the states that were stable in r²SCAN or might become so, and the hybrid hasn't tested any other charge. The valence-band top is the perfect cell's highest level, moved by r²SCAN's step from its k-point to the true top, and the gap of 2.6 eV is HSE06's by our DFT code.", "The remaining notes are on the crystal's structure and ground state.", "r²SCAN puts Cu's and Ag's filled d levels too high, so such a compound's gap is typically 0.6 to 1.1 eV too narrow, and can close."], "caution": "Some of these results are doubtful; see the notes after them.", "values": {"host_band_gap_eV": 2.64, "stable_charges": [2, 0, -1, -2], "transition_levels": [{"charges": "+2/0", "above_valence_band_eV": 0.63, "below_conduction_band_eV": 2.0}, {"charges": "0/-1", "above_valence_band_eV": 1.22, "below_conduction_band_eV": 1.42}, {"charges": "-1/-2", "above_valence_band_eV": 1.87, "below_conduction_band_eV": 0.76}]}, "structure": {"cell": {"a": 5.424, "c": 10.442}, "sites": [["Cu", "2a", 0, 0, 0], ["Cu", "2c", 0, 0.5, 0.25], ["Al", "2b", 0, 0, 0.5], ["B", "2d", 0, 0.5, 0.75], ["Se", "8g", 0.222, 0.2754, 0.8645]], "relaxed_in": "r²SCAN", "starting_structure": "a calculated one from the Open Quantum Materials Database"}, "ground_state": {"method": "r²SCAN", "program": "our DFT code", "energy_above_hull_meV_per_atom": 35, "magnetic_order": "none"}, "notes_on_the_results": {"notes": ["Charges from +2 to −2 were calculated, in a supercell of 48 atoms whose images lie 10.0 Å apart. There, at one mean-value k-point, away from Γ, VASP relaxed 16 defect structures with PBEsol, and then, with r²SCAN, the best at each charge that the defect held. A relaxation stops, often at its first step in the second functional, once it is predicted to gain under 4 meV more in the first or 8 meV in the second, and that gain is counted. One that runs out of steps may have up to 50 meV left. The size correction (after Kumagai and Oba) uses a static permittivity of 9.5.", "As the Fermi level rises through the gap, the defect's charge goes from +2 to 0, then −1, then −2. (+2/0) lies 0.63 eV above the valence-band top and 2.00 eV below the conduction-band bottom. It takes more than one electron at once (negative U), and there the charge +1 lies 0.60 eV higher. (0/−1) lies 1.22 eV above the valence-band top and 1.42 eV below the conduction-band bottom. (−1/−2) lies 1.87 eV above the valence-band top and 0.76 eV below the conduction-band bottom.", "Counting from the valence-band top, the study from r²SCAN's energies, in the same gap, has (+2/0) at 0.45 eV; (0/−1) at 1.29 eV; (−1/−2) at 1.87 eV.", "At a charge of +2, one Al atom nearby moves 1.2 Å away from the site, and then has 3 Se at 2.35 Å and 2 Cu at 2.65 Å. At a charge of 0, one Cu atom nearby moves 2.1 Å, into the empty site, and then has 1 B at 2.08 Å, 1 Cu at 2.38 Å and 1 Al at 2.52 Å. At a charge of −1, with one unpaired electron and 51% of the atoms' spin on one B and one Cu, one Cu atom nearby moves 2.1 Å, into the empty site, and then has 1 B at 2.02 Å, 1 Cu at 2.36 Å and 1 Al at 2.44 Å. At a charge of −2, one Cu atom nearby moves 2.3 Å, into the empty site, and then has 1 B at 1.95 Å, 1 Cu at 2.33 Å and 1 Al at 2.35 Å.", "At a charge of 0, −1 and −2 it has in effect become Cu on Se's site beside a vacancy of Cu. No barrier to that change was calculated, so a plain vacancy may persist, with other levels. Only the nearest neighbours are listed, so longer bonds may be left out.", "HSE06 often makes so wide a gap too narrow, by a few tenths of an eV or, in the widest, by over 2 eV, so levels may lie further from one edge or both than is given, and one just inside the true gap may be missed."]}, "run_times": {"this_property": ["Our DFT code, r²SCAN single point (8 atoms, 75 k-points): 7 s on 4 vCPUs (AMD EPYC).", "Our DFT code, HSE06 single point with band energies (8 atoms, 75 k-points, bands at 3 k-points): 53 s on 16 vCPUs (AMD EPYC).", "Our DFT code, r²SCAN single point with band energies (8 atoms, 128 k-points, bands at 4 k-points): 8 s on 4 vCPUs (AMD EPYC).", "Our DFT code, r²SCAN DFPT Γ-point phonons, permittivity and Born charges with their ground state (8 atoms, 5×5×5 k-mesh, further k-points of its own for the field's response): 35 s on 16 vCPUs (AMD EPYC).", "pydefect, finite-size charge corrections, 26 runs: 2 to 5 s each on 4 vCPUs, summing to 62 s.", "Its runs, timed or not, include those on the perfect crystal, and the semilocal search for the defect's structures."]}}